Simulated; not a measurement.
{"formula": "Co2IrAl4", "space_group": "R-3m", "property": "optical response and colour of a metal", "method": {"name": "r²SCAN", "program": "dft", "known_error": "In our tests on 21 metals, its reflectance near 633 nm missed the measured one by 4 percentage points in the median, but by 19 to 28 in copper, TiN and AuAl₂, and in an earlier test by 38 in VN."}, "notes": ["The spectrum is that of independent particles, without local fields or spin–orbit coupling. The free electrons' damping isn't calculated, but taken as 0.1 eV. The transitions between bands are smeared by 0.1 eV, and their lifetimes, which would smooth peaks and dips, are left out.", "A reflectance is a flat surface's at normal incidence, and the colour is that of its mirror reflection in daylight. They and ε are means over polarisations. The film is free-standing and has that mean ε, and the sunlight is AM1.5G. The sphere is far smaller than the wavelength, and a value for a range is a mean over photon energy.", "These are the figures of the magnetic order that is given, and can change much with that order. The plasma energy and colour can be far off if the moments are false.", "The lowest plasmon is taken as the first energy at which ε₁ rises through zero with an ε₂ under 2, or under 5 if that zero is sharp. The strongest peak of energy loss can lie far higher. Over 8 eV ε₁ often grazes zero, so the plasmon can be many eV wide, and another zero could have counted. Its energy hasn't been tested against measurement.", "The remaining notes are on the crystal's structure and ground state.", "r²SCAN puts the magnetic metals Cr, Fe and Co too low in energy beside many of their compounds, so one that has been made can seem unstable, most of all where that element is among its competing phases."], "caution": "The crystal's structure or ground state is in some doubt; see the notes after the results.", "structure": {"cell": {"a": 4.085, "c": 19.48}, "sites": [["Co", "6c", 0, 0, 0.2537], ["Ir", "3a", 0, 0, 0], ["Al", "6c", 0, 0, 0.1307], ["Al", "6c", 0, 0, 0.3836]], "relaxed_in": "r²SCAN", "starting_structure": "a calculated one from the Alexandria database"}, "values": {"unscreened_plasma_energy_of_free_electrons_eV": 3.44, "polarisation_of_plasmon_and_onset": "across c", "lowest_plasmon_eV": 20.11, "interband_onset_eV": null, "reflectance_percent": {"450 nm": 41, "550 nm": 46, "633 nm": 49, "650 nm": 51}, "permittivity_at_633_nm": {"ε1": -1.9, "ε2": 12}, "interband_ε2": {"0.5 eV": 95, "0.75 eV": 55, "1 eV": 35, "1.25 eV": 23, "1.5 eV": 16, "2 eV": 12, "3 eV": 8.5, "5 eV": 8.9}, "plasmonic_quality_−ε1/ε2_at_633_nm": 0.15, "colour_CIELAB": {"L*": 73, "a*": -1, "b*": 5, "C*": 5}, "sunlight_absorbed_by_an_opaque_piece_percent": 43, "daylight_through_a_10_nm_film_percent": 35, "width_of_hyperbolic_range_eV": null, "absorption_of_a_small_sphere_in_water_um2_per_um3": {"400 to 700 nm": 21, "700 to 1350 nm": 6.8}, "mean_interband_ε2_from_800_to_2500_nm": 41}, "ground_state": {"method": "r²SCAN", "program": "dft", "energy_above_hull_meV_per_atom": 136, "magnetic_order": "antiferromagnetic", "kind_of_order_is_decided_in_this_method": false}, "notes_on_the_results": {"notes": ["The free electrons' plasma energy is 3.44 eV (3.8 across c and 2.5 along c). The plasmon is given for light polarised across c, where the crystal conducts best. That polarisation's ε₁ first rises through zero at 2.12 eV, but with an ε₂ of 12 that is too damped to count as a plasmon. The lowest zero that is sharp, or has little loss, is the plasmon at 20.11 eV.", "Up to 8 eV, the mean ε₂ of the transitions between bands has a local peak of 11 at 4.6 eV. For light polarised across c, the ε₂ of the transitions between bands is already over 1 at 0.3 eV, the lowest energy that is looked at, so no onset is given. A clear window, in which it stays under 1 just above the plasmon, is looked for only where the plasmon lies under 5 eV.", "The absorption of a small sphere of it in water has no strong, clear peak between 0.5 and 5 eV, but rises to 48 μm² per μm³ by 5 eV. The sphere's plasmon needs ε₁ near −3.5 and a small ε₂.", "From 2.29 eV to 2.74 eV, ε₁ is negative for one polarisation and positive for another, and that is the widest of several such stretches. But to count as hyperbolic it has to be larger in size than ε₂ in both, and no such range is 0.05 eV wide. Within that stretch it comes nearest at 2.37 eV, where ε is −0.01 + 12i across c and −0.14 + 13i along c.", "The order of its spins splits polarisations that the structure makes alike, so its contrast between polarisations and any hyperbolic range may owe something to that order, and aren't given as values.", "The remaining notes are on the crystal's structure and ground state.", "The magnetic order is undecided, since the lowest states are too close to rank with confidence. DFT often gives a metal weak moments that the real one lacks, so this one's may not be real."]}, "run_times": {"this_property": ["r²SCAN single point with independent-particle optics (14 atoms, 432 k-points, 155 bands, k·p interpolation between the k-points, spin-polarised): 2.9 min on 16 vCPUs (Intel Xeon)."]}}